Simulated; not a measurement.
{"formula": "Na3NiO3", "space_group": "P-1", "property": "orbital make-up of the electronic states", "method": {"name": "r²SCAN+U (U = 2.4 eV on Ni), with Löwdin's projections of the states", "program": "our DFT code", "known_error": "In our tests on eleven compounds of Cr to Ni, VASP's U, which acts on other orbitals than our DFT code's, gave the d states 1 to 9 points more of the valence edge, in one made the lowest empty state another band's, and moved the d states' centre up by up to 0.4 eV and the anion's p down by up to 0.6 in the five where those were compared, while another choice of orbitals often changes a share by 10 to 60% of itself."}, "notes": ["Our DFT code projects the states on free atoms' orbitals, made orthogonal by Löwdin's method, and our own script averages over energy, so counts and shares are approximate.", "A shell's centre is the mean energy of the middle 80% of its filled states, over all its element's atoms, and its marks are the means around their 10% and 90% points. Its count includes its share of the bonds, so a formally empty shell has one too.", "What a shell has below the lowest energy that is counted, as in the 2s bands of N, O and F, is left out, so its count can be short.", "Energies are from the valence-band top, and states are counted down to −12 eV. A shell may have gaps between its marks, so its centre is a mean and needn't be a level. Weight in a distant band can pull a mark far out, and the centre too.", "The U lowers the filled states of the shell that it acts on and raises the empty ones, so these figures depend on its size.", "The shares of the highest filled and the lowest empty state are means over any states that are degenerate with them. Those within 0.3 eV can differ, since a flatter band nearby can outweigh that state.", "The rest of the states lies in shells that aren't named, such as most elements' outer s, or in no orbital, as between the atoms. Most metals' empty p shells aren't projected on, so their neighbours' counts and shares take in part of that weight.", "The remaining notes are on the crystal's structure and ground state.", "In our tests on oxides, the gap in r²SCAN with a U missed measured ones by 0.5 eV on average, and was about as often too wide as too narrow.", "r²SCAN+U can choose the wrong magnetic order, or give one to a crystal that really has none."], "caution": "The crystal's structure or ground state is in some doubt; see the notes after the results.", "values": {"filled_shells": {"Ni 3d": {"electrons_per_atom": 8.0, "centre_eV": -3.92, "lower_mark_eV": -5.9, "upper_mark_eV": -0.8}, "O 2p": {"electrons_per_atom": 5.2, "centre_eV": -1.81, "lower_mark_eV": -4.1, "upper_mark_eV": -0.4}}, "shares_within_0.3_eV_of_the_valence_band_top_percent": {"O 2p": 76, "Ni 3d": 21, "the rest": 3}, "shares_within_0.3_eV_of_the_conduction_band_bottom_percent": {"Ni 3d": 57, "O 2p": 36, "the rest": 6}, "shares_of_the_highest_filled_state_percent": {"O 2p": 72, "Ni 3d": 25, "the rest": 3}, "shares_of_the_lowest_empty_state_percent": {"Ni 3d": 60, "O 2p": 36, "the rest": 4}}, "structure": {"cell": {"a": 5.712, "b": 5.816, "c": 6.288, "alpha": 64.71, "beta": 89.17, "gamma": 85.99}, "sites": [["Na", "2i", 0.0587, 0.2697, 0.4429], ["Na", "2i", 0.1397, 0.2638, 0.9836], ["Na", "2i", 0.4364, 0.7599, 0.7448], ["Ni", "2i", 0.3719, 0.6858, 0.3131], ["O", "2i", 0.2423, 0.5948, 0.102], ["O", "2i", 0.2556, 0.9668, 0.3465], ["O", "2i", 0.3067, 0.4189, 0.629]], "relaxed_in": "r²SCAN+U (U = 2.4 eV on Ni)", "starting_structure": "a calculated one from the Materials Project"}, "ground_state": {"method": "r²SCAN+U", "program": "our DFT code", "energy_above_hull_meV_per_atom": 19, "magnetic_order": "antiferromagnetic"}, "notes_on_the_results": {"notes": ["The remaining notes are on the crystal's structure and ground state.", "The electrons with a U may settle in several states, and this is the lowest that a search found in this cell."]}, "run_times": {"this_property": ["Our DFT code, r²SCAN+U single point with density of states (28 atoms, 75 k-points, 500-point k-mesh for the density of states, spin-polarised): 5.6 min on 16 vCPUs (Intel Xeon)."]}}